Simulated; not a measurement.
{"reaction": "[Ni(C₂H₃N₃)(H₂O)₅]²⁺ + C₂H₃N₃ ⇌ [Ni(C₂H₃N₃)₂(H₂O)₄]²⁺ + H₂O", "what": "Binding of C₂H₃N₃, to give Ni(II) with 2 × 1,2,4-triazole, at a net charge of +2", "ligand": {"name": "1,2,4-triazole", "as_a_neutral_molecule": "C₂H₃N₃", "SMILES_without_its_movable_protons,_and_with_its_donors_numbered": "c1[n:3]c[n-:1][n:2]1"}, "about": "An equilibrium in water at 25 °C and infinite dilution, of the sort that decides what wet etches, cleans and polishes dissolve and keep in solution. A complex here has one central atom, and is given in its lowest form found, with whatever number of bound waters that has. Ions and ligands are crossed to fill series, so many of these species would really precipitate, polymerise or react further, or form too slowly to be seen, and none of that is considered.", "series": ["Binding of C₂H₃N₃, to give M(II) with 2 × 1,2,4-triazole, at a net charge of +2", "Binding of L, with a charge of 0, to give Ni(II) with 2 × L, at a net charge of +2", "Binding of C₂H₃N₃, to give Ni(II) with n × 1,2,4-triazole, at a net charge of +2"], "method": {"solvent": "There are two models of the water, both inside a continuum. The fuller one gives each solute 12 explicit outer waters, beyond any that are bound to its centre. The other has no outer waters. The continuum has no hydrogen bonds, and hydrates small or highly charged ions too weakly, so without outer waters a reaction that neutralises charge is often too favourable by many powers of ten.", "structures": "The learned potential OrbMol-v2, with a cheap continuum and corrections from DFT, searched the number of bound waters, the donors, the protons' places, the shape and the conformation. The lowest forms were then relaxed in B3LYP-D4 by PySCF, in C-PCM water with SMD's radii, with def2-SVP on H to F, def2-TZVP on heavier atoms (less the main groups' f functions), and diffuse functions on N, chalcogens and halogens. They were ranked by their free energy in ωB97M-V, the main method, less 8 kJ/mol for each bound water, which is our estimate of its gain from outer waters. The lowest was given outer waters, as were any close second and any likely form with one or two more bound waters, which may last only among outer ones. The lowest of those was then taken, by that method and the potential's vibrations, or by DFT's own where those were in doubt. It's used in every method. The model with no outer waters uses the form from which that cluster was begun, which needn't be its own lowest. Except under its clusters, a species is described below as it is with no outer waters.", "outer_waters": "The learned potential searched about 250 arrangements of the outer waters on that form, and B3LYP-D4 relaxed the whole of the likeliest cluster in which the solute keeps its protons and ligands. Its vibrations are from one-sided differences of DFT's forces, less the potential's estimate of their anharmonic error. A solute X has the chemical potential of X(H₂O)₁₂, less that of (H₂O)₁₂ at a twelfth of the liquid's concentration. One minimum so stands for the liquid's many arrangements. Bound waters may come off as it relaxes, which leaves more than 12 outer ones, and those further ones are subtracted at water's own chemical potential. The solute's conformation isn't searched again among the waters, so it may keep an inner hydrogen bond that they would really open. A free ligand, or an ion with only water's ligands, usually has the mean of two or three independent searches. Any CCSD(T) value with outer waters is ωB97M-V's, plus what CCSD(T) changes in the reaction without them, in which each proton is for this counted as H₃O⁺ less H₂O. There is none if a species has another form among the waters.", "free_energies": "All methods share the terms for nuclear motion: a rigid rotor with B3LYP-D4's unscaled harmonic vibrations, from differences of its forces, with Grimme's free-rotor entropy for modes under about 100 cm⁻¹. Small imaginary wavenumbers, which waters' nearly free turns often give, count as real. The terms include the spin's multiplicity and the symmetry number, which for a complex and its clusters is that of its donors on the nearest ideal polyhedron, halved if it's chiral and its ligand isn't. A linear complex has the whole molecule's, if that is larger. Other forms, conformers and orbital degeneracy aren't counted. Solutes are at 1 mol/L, and water is the pure liquid.", "energies": "Final energies are single points by PySCF, in the def2-TZVPD basis with density fitting, in SMD's continuum of water at 25 °C, with SMD18's radii for Br and I and at least 2 Å for each metal. Elements past Kr have def2's scalar-relativistic core potentials, and there is no other relativity, no spin–orbit coupling and no counterpoise correction. The second continuum is C-PCM, with 1.2 times the van der Waals radii (1.32 Å for H, and at least 2.4 Å for metals) and no surface tensions. The values in a vacuum are on the same structures. There most ions with two or more negative charges don't bind their last electrons, which only the basis holds in. Open shells are unrestricted. Several fillings of the centre's open shell were tried where its levels lie close. ", "water": "With outer waters, a water molecule's chemical potential is the step from (H₂O)₁₂ to (H₂O)₁₃, by the means of about 16 searches of each. Without them, it's that of one molecule in the continuum, at 55.34 mol/L.", "properties": "Charges, spins and Wiberg's bond orders are of ωB97M-V's orbitals in SMD, in intrinsic atomic orbitals that are built on the free atoms' Hartree–Fock orbitals. The frontier levels are that calculation's too, where the lowest empty one is often a diffuse state, and the dipole is about the centre of mass.", "tests": "Of 464 species that were searched again with twice the starts, 13 came out over 14 kJ/mol lower with outer waters, which is 2.5 powers of ten in a constant, and 13 as much higher. The largest fall was 25 kJ/mol. Of 925 searches of outer waters on ions that had several, 1 ended over 25 kJ/mol above their middle one, or the lower of two. Such a stray is left out, but wouldn't be noticed in a complex with a ligand, which nearly always has only one. In 189 reactions with no outer waters, ωB97M-V/def2-QZVPPD was 2.9 kJ/mol from the main method on average (4.2% of their free energies' mean size). In 189 reactions with no outer waters, ωB97M-V by Psi4 was 0.9 kJ/mol from the main method on average (1.3% of their free energies' mean size).", "runs": "The runs below include those on rival forms, whose warnings needn't apply to the forms that are used."}, "results": [{"model": "with 12 outer waters", "equation": "[Ni(C₂H₃N₃)(H₂O)₅]²⁺ + C₂H₃N₃ ⇌ [Ni(C₂H₃N₃)₂(H₂O)₄]²⁺ + H₂O", "known_error": "Against 553 binding constants that were measured, or follow from measured constants, ωB97M-V's values with 12 outer waters were 2.5 powers of ten off on average (50% of their mean size), with a mean error of +1.8. The other methods' average misses were: PBE0-D3(BJ) 3.3, r²SCAN-D4 2.9, CCSD(T) 2.5 (on 131). Between like-charged cases that differ only in the ion or the ligand, the 2741 changes were off by 67% of their measured mean size, and 92% of the 1754 of a power of ten or more had the right sign. Within one oxidation state, the 2708 changes were off by 67% of their measured mean size, and 92% of the 1736 of a power of ten or more had the right sign. The check of ωB97M-V, whose marks were 2 powers of ten, 50% and 85%, was missed. For the 270 with a ligand that we class, like this one, as binding by one donor, the mean error was +0.3, with a standard deviation of 1.9. For the 78 with this case's charges, the mean error was +2.4, with a standard deviation of 1.8. For the 43 with this ion, the mean error was +3.4, with a standard deviation of 2.5. Too few have this ligand to give an error for those.", "scatter": "Independent searches of one solute's outer waters scatter by about 6 kJ/mol, which here is a standard deviation of about 1.5 in the value.", "log₁₀ K of binding": {"ωB97M-V": 3.8, "PBE0-D3(BJ)": 2.6, "r²SCAN-D4": 3.0}, "agreement": "The 3 methods agree in sign, and span 1.2, or 32% of ωB97M-V's value. They share the structures and the model of the water, whose errors aren't in that spread."}, {"model": "with no outer waters", "equation": "[Ni(C₂H₃N₃)(H₂O)₅]²⁺ + C₂H₃N₃ ⇌ [Ni(C₂H₃N₃)₂(H₂O)₄]²⁺ + H₂O", "known_error": "Against 553 binding constants that were measured, or follow from measured constants, ωB97M-V's values with no outer waters were 9.3 powers of ten off on average (185% of their mean size), with a mean error of +9.3. The other methods' average misses were: PBE0-D3(BJ) 10.0, r²SCAN-D4 10.1, LC-ωPBE-D3(BJ) 10.4, CCSD(T) 9.1 (on 188). Between like-charged cases that differ only in the ion or the ligand, the 2741 changes were off by 121% of their measured mean size, and 93% of the 1754 of a power of ten or more had the right sign. Within one oxidation state, the 2708 changes were off by 120% of their measured mean size, and 93% of the 1736 of a power of ten or more had the right sign. The check of ωB97M-V, whose marks were 2 powers of ten, 50% and 85%, was missed. For the 270 with a ligand that we class, like this one, as binding by one donor, the mean error was +6.9, with a standard deviation of 5.1. For the 78 with this case's charges, the mean error was +4.3, with a standard deviation of 3.5. For the 43 with this ion, the mean error was +9.3, with a standard deviation of 5.4. Too few have this ligand to give an error for those.", "log₁₀ K of binding": {"ωB97M-V": 2.1, "PBE0-D3(BJ)": 2.2, "r²SCAN-D4": 2.0, "LC-ωPBE-D3(BJ)": 3.0}, "agreement": "The 4 methods agree in sign, and span 1.0, or 48% of ωB97M-V's value. They share the structures and the model of the water, whose errors aren't in that spread.", "in_another_continuum": {"ωB97M-V in C-PCM": 3.7}}], "free_energy's_parts_kJ_per_mol": {"ωB97M-V energy in a vacuum": -77.0, "ωB97M-V SMD solvation": 49.8, "B3LYP-D4 nuclear motion, with spin and symmetry": 15.1, "total with no outer waters": -12.0, "ωB97M-V change to the model with outer waters": -9.9, "total with 12 outer waters": -22.0}, "species": [{"species": "[Ni(C₂H₃N₃)(H₂O)₅]²⁺", "spin": "triplet", "spins_tried": ["triplet"], "ωB97M-V_⟨S²⟩": 2.003, "coordination_number": 6, "shape": "octahedral", "opposite_each_other": ["H₂O and H₂O", "H₂O and H₂O", "H₂O and ring N (like atom 1) of C₂H₃N₃"], "bonds_to_the_centre": [{"donor": "ring N (like atom 1) of C₂H₃N₃", "B3LYP-D4_lengths_Å": [2.047], "ωB97M-V_bond_orders": [0.23]}, {"donor": "H₂O", "B3LYP-D4_lengths_Å": [2.099, 2.1, 2.101, 2.102, 2.104], "ωB97M-V_bond_orders": [0.16, 0.16, 0.16, 0.16, 0.16]}], "ωB97M-V_charges_e": {"Ni": 1.39, "C₂H₃N₃": 0.19, "H₂O, on average": 0.08}, "ωB97M-V_spin_on_the_centre": 1.77, "the_ligands'_movable_protons_are_on": {"ring N (like atom 3)": 1}, "most_positive_proton": {"on": "O", "ωB97M-V_charge_e": 0.435, "B3LYP-D4_bond_length_Å": 0.971}, "ωB97M-V_levels_eV": {"highest filled": -10.583, "lowest empty": 0.437}, "ωB97M-V_dipole_D": 4.24, "ωB97M-V_SMD_solvation_energy_kJ_per_mol": -812.5, "B3LYP-D4_zero_point_energy_kJ_per_mol": 489.1, "symmetry_number": 4, "searched": {"relaxations by the learned potential": 528, "constitutions ranked by DFT": 43, "forms that DFT began to relax": 10}, "other_forms": [{"form": "[Ni(C₂H₃N₃)(H₂O)₅]²⁺", "spin": "triplet", "shape": "octahedral", "donors": {"ring N (like atom 3) of C₂H₃N₃": 1, "H₂O": 5}, "the_ligands'_movable_protons_are_on": {"ring N (like atom 1)": 1}, "free_energy_above_it_with_no_outer_waters_kJ_per_mol": {"ωB97M-V": -4.3, "PBE0-D3(BJ)": -3.1, "r²SCAN-D4": -1.0, "LC-ωPBE-D3(BJ)": -3.7}}], "forms_compared_with_outer_waters": {"about": "Each is from its own search, and as DFT left it. Their free energies are by ωB97M-V and the learned potential's vibrations, and are unsure by about 10 kJ/mol. ", "forms": [{"form": "[Ni(C₂H₃N₃)(H₂O)₅]²⁺", "spin": "triplet", "shape": "octahedral", "donors": {"ring N (like atom 1) of C₂H₃N₃": 1, "H₂O": 5}, "the_ligands'_movable_protons_are_on": {"ring N (like atom 3)": 1}, "free_energy_kJ_per_mol": 0}, {"form": "[Ni(C₂H₃N₃)(H₂O)₅]²⁺", "spin": "triplet", "shape": "octahedral", "donors": {"ring N (like atom 3) of C₂H₃N₃": 1, "H₂O": 5}, "the_ligands'_movable_protons_are_on": {"ring N (like atom 1)": 1}, "free_energy_kJ_per_mol": 2}]}, "its_clusters_with_outer_waters": [{"hydrogen_bonds_given_to_the_outer_waters": 10, "hydrogen_bonds_taken_from_them": 6, "ωB97M-V_charge_on_them_e": 0.44, "B3LYP-D4_bonds_to_the_centre_Å": {"ring N (like atom 1) of C₂H₃N₃": [2.054], "H₂O": [2.096, 2.109, 2.119, 2.132, 2.137]}, "ωB97M-V_chemical_potential_less_that_with_no_outer_waters_kJ_per_mol": -20.9}]}, {"species": "C₂H₃N₃", "spin": "singlet", "the_ligands'_movable_protons_are_on": {"ring N (like atom 1)": 1}, "most_positive_proton": {"on": "N", "ωB97M-V_charge_e": 0.378, "B3LYP-D4_bond_length_Å": 1.02}, "ωB97M-V_most_negative_donor's_charge_e": -0.51, "ωB97M-V_levels_eV": {"highest filled": -10.079, "lowest empty": 1.347}, "ωB97M-V_dipole_D": 4.02, "ωB97M-V_SMD_solvation_energy_kJ_per_mol": -46.5, "B3LYP-D4_zero_point_energy_kJ_per_mol": 157.5, "symmetry_number": 1, "searched": {"relaxations by the learned potential": 132, "constitutions ranked by DFT": 2, "forms that DFT began to relax": 2}, "its_clusters_with_outer_waters": [{"hydrogen_bonds_given_to_the_outer_waters": 1, "hydrogen_bonds_taken_from_them": 3, "ωB97M-V_charge_on_them_e": -0.1, "ωB97M-V_chemical_potential_less_that_with_no_outer_waters_kJ_per_mol": 20.5}, {"hydrogen_bonds_given_to_the_outer_waters": 1, "hydrogen_bonds_taken_from_them": 3, "ωB97M-V_charge_on_them_e": -0.1, "ωB97M-V_chemical_potential_less_that_with_no_outer_waters_kJ_per_mol": 21.4}, {"hydrogen_bonds_given_to_the_outer_waters": 1, "hydrogen_bonds_taken_from_them": 2, "ωB97M-V_charge_on_them_e": -0.1, "ωB97M-V_chemical_potential_less_that_with_no_outer_waters_kJ_per_mol": 20.8}]}, {"species": "[Ni(C₂H₃N₃)₂(H₂O)₄]²⁺", "spin": "triplet", "spins_tried": ["triplet", "singlet"], "ωB97M-V_⟨S²⟩": 2.004, "coordination_number": 6, "shape": "octahedral", "opposite_each_other": ["H₂O and H₂O", "H₂O and ring N (like atom 1) of C₂H₃N₃", "H₂O and ring N (like atom 3) of C₂H₃N₃"], "bonds_to_the_centre": [{"donor": "ring N (like atom 1) of C₂H₃N₃", "B3LYP-D4_lengths_Å": [2.055], "ωB97M-V_bond_orders": [0.22]}, {"donor": "ring N (like atom 3) of C₂H₃N₃", "B3LYP-D4_lengths_Å": [2.058], "ωB97M-V_bond_orders": [0.22]}, {"donor": "H₂O", "B3LYP-D4_lengths_Å": [2.109, 2.12, 2.122, 2.129], "ωB97M-V_bond_orders": [0.15, 0.15, 0.15, 0.15]}], "ωB97M-V_charges_e": {"Ni": 1.37, "C₂H₃N₃, on average": 0.16, "H₂O, on average": 0.08}, "ωB97M-V_spin_on_the_centre": 1.76, "the_ligands'_movable_protons_are_on": {"ring N (like atom 1)": 1, "ring N (like atom 3)": 1}, "most_positive_proton": {"on": "O", "ωB97M-V_charge_e": 0.434, "B3LYP-D4_bond_length_Å": 0.971}, "ωB97M-V_levels_eV": {"highest filled": -10.458, "lowest empty": 0.502}, "ωB97M-V_dipole_D": 5.61, "ωB97M-V_SMD_solvation_energy_kJ_per_mol": -778.4, "B3LYP-D4_zero_point_energy_kJ_per_mol": 586.5, "symmetry_number": 1, "searched": {"relaxations by the learned potential": 1584, "constitutions ranked by DFT": 139, "forms that DFT began to relax": 24}, "other_forms": [{"form": "[Ni(C₂H₃N₃)₂(H₂O)₄]²⁺", "spin": "triplet", "shape": "octahedral", "donors": {"ring N (like atom 1) of C₂H₃N₃": 2, "H₂O": 4}, "the_ligands'_movable_protons_are_on": {"ring N (like atom 3)": 1, "ring N (like atom 1)": 1}, "free_energy_above_it_with_no_outer_waters_kJ_per_mol": {"ωB97M-V": 5.9, "PBE0-D3(BJ)": 5.4, "r²SCAN-D4": 3.9, "LC-ωPBE-D3(BJ)": 6.3}}, {"form": "[Ni(C₂H₃N₃)₂(H₂O)₄]²⁺", "spin": "triplet", "shape": "octahedral", "donors": {"ring N (like atom 1) of C₂H₃N₃": 2, "H₂O": 4}, "the_ligands'_movable_protons_are_on": {"ring N (like atom 3)": 2}, "free_energy_above_it_with_no_outer_waters_kJ_per_mol": {"ωB97M-V": 10.4, "PBE0-D3(BJ)": 9.2, "r²SCAN-D4": 7.7, "LC-ωPBE-D3(BJ)": 10.5}}], "B3LYP-D4_harmonic_wavenumbers_cm⁻¹": "14i 40 46 58 91 102 105 107 119 129 139 149 157 165 180 190 199 219 223 245 279 310 320 333 338 443 450 464 561 580 590 595 629 646 676 696 702 703 790 878 903 903 911 981 988 991 1016 1077 1080 1125 1154 1157 1197 1231 1284 1336 1347 1423 1444 1512 1548 1569 1575 1582 1583 1585 1592 3286 3287 3294 3296 3468 3577 3581 3750 3750 3751 3794 3824 3825 3825", "B3LYP-D4_atoms_Å": "Ni 0.000 0.000 0.000; C -0.316 1.200 2.833; N -0.716 0.276 1.910; C -1.633 -0.451 2.546; N -1.765 0.028 3.785; N -0.939 1.076 3.989; H 0.437 1.958 2.636; H -2.191 -1.294 2.146; C 3.313 -2.406 0.256; N 3.061 -2.395 1.593; C 1.962 -1.626 1.768; N 1.566 -1.191 0.591; N 2.415 -1.680 -0.367; H 4.140 -2.942 -0.206; H 1.496 -1.413 2.726; O -1.521 1.228 -0.792; O 1.209 1.735 0.153; O -1.243 -1.700 -0.258; O 0.697 -0.301 -1.989; H -1.828 -1.623 -1.030; H 1.008 0.515 -2.413; H 0.849 2.485 -0.348; H -2.353 1.206 -0.291; H 3.594 -2.872 2.321; H -0.741 -2.518 -0.404; H -2.387 -0.306 4.522; H 2.111 1.612 -0.185; H 1.505 -0.842 -1.830; H -1.768 1.016 -1.706", "forms_compared_with_outer_waters": {"about": "Each is from its own search, and as DFT left it. Their free energies are by ωB97M-V and the learned potential's vibrations, and are unsure by about 10 kJ/mol. ", "forms": [{"form": "[Ni(C₂H₃N₃)₂(H₂O)₄]²⁺", "spin": "triplet", "shape": "octahedral", "donors": {"ring N (like atom 3) of C₂H₃N₃": 1, "ring N (like atom 1) of C₂H₃N₃": 1, "H₂O": 4}, "the_ligands'_movable_protons_are_on": {"ring N (like atom 1)": 1, "ring N (like atom 3)": 1}, "free_energy_kJ_per_mol": 0}, {"form": "[Ni(C₂H₃N₃)₂(H₂O)₄]²⁺", "spin": "triplet", "shape": "octahedral", "donors": {"ring N (like atom 1) of C₂H₃N₃": 2, "H₂O": 4}, "the_ligands'_movable_protons_are_on": {"ring N (like atom 3)": 1, "ring N (like atom 1)": 1}, "free_energy_kJ_per_mol": 13}]}, "its_clusters_with_outer_waters": [{"hydrogen_bonds_given_to_the_outer_waters": 9, "hydrogen_bonds_taken_from_them": 3, "ωB97M-V_charge_on_them_e": 0.49, "B3LYP-D4_bonds_to_the_centre_Å": {"ring N (like atom 3) of C₂H₃N₃": [2.062], "ring N (like atom 1) of C₂H₃N₃": [2.068], "H₂O": [2.105, 2.123, 2.128, 2.149]}, "ωB97M-V_chemical_potential_less_that_with_no_outer_waters_kJ_per_mol": -19.0}], "the_first_cluster's_B3LYP-D4_atoms_Å": "Ni 0.000 0.000 0.000; C -0.421 1.615 2.601; N -0.572 0.438 1.932; C -1.244 -0.337 2.782; N -1.476 0.351 3.901; N -0.961 1.597 3.805; H 0.090 2.482 2.187; H -1.561 -1.363 2.613; C 2.708 -3.110 0.130; N 2.865 -2.743 1.426; C 1.996 -1.726 1.628; N 1.342 -1.488 0.511; N 1.789 -2.363 -0.443; H 3.265 -3.913 -0.350; H 1.869 -1.194 2.568; O -1.303 1.500 -0.760; O 1.578 1.407 0.196; O -1.520 -1.454 -0.089; O 0.580 -0.391 -2.032; H -2.434 -1.146 -0.290; H 1.086 0.361 -2.454; H 1.356 2.236 -0.280; H -2.021 1.704 -0.107; H 3.524 -3.163 2.130; H -1.321 -2.198 -0.707; H -1.978 0.039 4.760; H 2.394 1.071 -0.248; H 1.219 -1.125 -1.925; H -1.788 1.194 -1.566; O -2.834 -0.516 6.186; H -2.399 -0.271 7.018; H -3.727 -0.142 6.259; O -1.228 -1.458 -3.733; H -0.504 -1.024 -3.214; H -0.920 -1.482 -4.652; O -3.437 1.755 0.915; H -4.030 2.499 0.732; H -3.842 0.984 0.454; O 1.942 1.646 -3.088; H 1.497 2.411 -2.662; H 1.869 1.772 -4.064; O 4.610 -3.868 3.211; H 5.342 -3.242 3.435; H 4.204 -4.100 4.061; O 0.539 3.376 -1.447; H 0.340 4.315 -1.322; H -0.287 2.875 -1.241; O 3.754 0.589 -1.279; H 3.744 -0.377 -1.371; H 3.266 0.923 -2.065; O -4.022 -0.437 -0.635; H -3.787 -0.096 -1.532; H -4.803 -1.000 -0.749; O 6.638 -2.092 3.770; H 6.615 -1.325 3.176; H 7.517 -2.480 3.633; O -0.640 -3.459 -1.772; H -0.821 -2.961 -2.595; H 0.272 -3.207 -1.522; O -2.827 0.565 -2.852; H -3.181 1.153 -3.535; H -2.342 -0.157 -3.324; O 1.769 1.963 -5.818; H 0.852 1.974 -6.136; H 2.183 1.228 -6.298"}], "run_times": ["a search by a learned potential (OrbMol-v2, with a cheap continuum), with single points by B3LYP-D4 in C-PCM water in PySCF, 3 runs (3 to 24 atoms): 18 to 566 s each on 8 vCPUs (AMD EPYC).", "relaxation of the likeliest forms by B3LYP-D4 in C-PCM water, in PySCF, 5 runs (24 to 29 atoms): 162 to 1,640 s each on 16 vCPUs (AMD EPYC, Intel Xeon).", "a search by a learned potential (OrbMol-v2, with a cheap continuum), with single points and forces by B3LYP-D4 in C-PCM water in PySCF, 2 runs (24 atoms): 840 to 1,136 s each on 8 vCPUs (AMD EPYC, Intel Xeon).", "relaxation of the likeliest forms by B3LYP-D4 in C-PCM water, in PySCF, 2 runs (3 to 8 atoms): 17 to 44 s each on 4 vCPUs (AMD EPYC).", "vibrations by B3LYP-D4 in C-PCM water, in PySCF, 2 runs (3 to 8 atoms): 5 to 62 s each on 4 vCPUs (AMD EPYC).", "def2-TZVPD single points in PySCF, in four functionals in SMD water, and in ωB97M-V also in C-PCM and a vacuum, 11 runs (3 to 24 atoms): 11 to 1,333 s each on 4 vCPUs (AMD EPYC).", "vibrations by B3LYP-D4 in C-PCM water, in PySCF, 2 runs (24 atoms): 835 to 1,198 s each on 16 vCPUs (AMD EPYC, Intel Xeon).", "a search of outer waters by a learned potential (OrbMol-v2, with a cheap continuum), 7 runs (44 to 65 atoms): 694 to 1,584 s each on 32 vCPUs (AMD EPYC, Intel Xeon).", "relaxation with outer waters by B3LYP-D4 in C-PCM water, in PySCF, 4 runs (60 to 65 atoms): 1,278 to 2,790 s each on 32 vCPUs (AMD EPYC, Intel Xeon).", "def2-TZVPD single points in PySCF, in three functionals in SMD water, 4 runs (60 to 65 atoms): 1,233 to 2,387 s each on 32 vCPUs (AMD EPYC, Intel Xeon).", "vibrations with outer waters by B3LYP-D4 in C-PCM water, in PySCF, 13 runs (44 to 65 atoms): 1,163 to 5,364 s each on 32 vCPUs (AMD EPYC, Intel Xeon).", "relaxation with outer waters by B3LYP-D4 in C-PCM water, in PySCF, 3 runs (44 atoms): 395 to 571 s each on 16 vCPUs (AMD EPYC).", "def2-TZVPD single points in PySCF, in three functionals in SMD water, 3 runs (44 atoms): 509 to 604 s each on 16 vCPUs (AMD EPYC).", "a search by a learned potential (OrbMol-v2, with a cheap continuum), with single points by B3LYP-D4 in C-PCM water in PySCF, 2 runs (26 to 29 atoms): 949 to 1,126 s each on 16 vCPUs (AMD EPYC).", "a search by a learned potential (OrbMol-v2, with a cheap continuum), with single points and forces by B3LYP-D4 in C-PCM water in PySCF, 4 runs (26 to 29 atoms): 1,037 to 1,687 s each on 16 vCPUs (AMD EPYC).", "relaxation of the likeliest forms by B3LYP-D4 in C-PCM water, in PySCF, 2 runs (26 atoms): 299 to 1,258 s each on 8 vCPUs (AMD EPYC, Intel Xeon).", "def2-TZVPD single points in PySCF, in four functionals in SMD water, and in ωB97M-V also in C-PCM and a vacuum, 5 runs (29 atoms): 1,054 to 1,473 s each on 8 vCPUs (AMD EPYC, Intel Xeon).", "vibrations by B3LYP-D4 in C-PCM water, in PySCF, 3 runs (29 atoms): 1,073 to 1,145 s each on 32 vCPUs (AMD EPYC, Intel Xeon)."]}